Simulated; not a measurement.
{"material": "amorphous Si₅₆W₄₄", "nominal_atomic_percent": {"Si": 56.0, "W": 44.0}, "how_its_cells_were_made": "The learned potential PET-MAD-S 1.6 cooled 6 melts of about 100 atoms (starting temperature 2300 to 2600 K) at 25 to 28 K/ps, with its pressure corrected to DFT's, to 45% of their starting temperature, and then to 300 K in a few ps. VASP, in r²SCAN at one k-point, without spin, then relaxed each glass's atoms and volume at 0 K. So fast a quench leaves more disorder than a real glass has, and the composition may really crystallise or unmix.", "cell": "Number 1 of 6. One cell's values scatter about the glass's.", "atoms_in_the_cell": {"Si": 56, "W": 44}, "structure": {"method": "A learned potential's quench, relaxed in r²SCAN by VASP.", "cubic_cell_side_angstrom": 11.393, "positions_angstrom": {"Si": [[9.62, 10.11, 5.19], [8.81, 7.47, 9.87], [3.95, 10.36, 1.82], [3.4, 8.11, 2.98], [0.72, 4.15, 0.39], [7.54, 9.99, 7.21], [3.83, 1.71, 1.06], [8.86, 2.0, 0.55], [7.31, 1.21, 6.39], [2.15, 0.9, 10.77], [8.16, 6.19, 5.22], [4.69, 9.07, 11.32], [7.97, 6.26, 1.07], [6.99, 4.91, 7.32], [4.27, 3.67, 5.16], [0.83, 4.52, 8.27], [9.4, 5.65, 7.54], [10.29, 6.85, 0.62], [10.24, 10.85, 11.39], [10.85, 2.66, 6.99], [7.46, 10.53, 2.14], [0.76, 6.19, 4.57], [10.25, 3.61, 9.64], [4.85, 0.48, 7.17], [5.07, 7.9, 4.75], [7.74, 11.06, 11.04], [5.92, 5.48, 4.19], [8.22, 7.75, 2.93], [11.38, 8.35, 8.98], [2.64, 8.67, 7.94], [2.37, 9.74, 10.52], [0.6, 2.65, 4.73], [4.87, 11.0, 9.73], [6.24, 2.37, 4.52], [3.74, 0.5, 4.39], [10.2, 5.82, 2.97], [9.47, 1.19, 9.39], [1.61, 10.08, 2.03], [7.29, 3.93, 0.43], [4.85, 7.57, 8.59], [10.3, 9.18, 2.33], [4.76, 3.78, 11.28], [6.73, 3.06, 9.53], [8.63, 2.74, 4.98], [10.39, 11.33, 3.2], [1.05, 9.19, 4.33], [1.01, 1.75, 2.05], [3.45, 3.89, 7.76], [9.5, 8.13, 7.01], [2.74, 10.25, 5.91], [7.54, 2.08, 2.45], [5.07, 6.3, 1.8], [5.88, 10.42, 4.61], [1.67, 6.75, 11.28], [0.69, 0.63, 6.76], [3.88, 6.41, 10.83]], "W": [[8.59, 3.05, 7.69], [6.32, 1.61, 0.2], [7.51, 8.59, 5.18], [11.16, 1.81, 11.17], [8.0, 4.55, 3.12], [0.84, 4.38, 2.89], [7.05, 0.64, 8.82], [5.46, 3.73, 2.35], [2.7, 6.29, 8.41], [5.75, 8.71, 2.4], [10.02, 2.38, 2.88], [2.93, 4.95, 1.35], [4.27, 2.01, 9.46], [4.76, 5.86, 6.41], [0.23, 9.56, 6.74], [9.74, 4.42, 0.82], [10.2, 4.62, 5.27], [0.2, 11.1, 9.23], [2.93, 2.66, 3.3], [2.91, 1.86, 6.31], [0.24, 8.82, 0.15], [2.66, 7.59, 5.59], [9.49, 0.28, 7.12], [11.15, 6.0, 9.82], [1.29, 0.29, 4.25], [5.49, 0.68, 2.76], [2.75, 11.09, 8.37], [8.48, 8.84, 0.57], [9.23, 9.8, 9.13], [7.24, 7.33, 7.75], [1.48, 2.18, 8.61], [5.64, 2.87, 7.06], [5.0, 9.4, 6.85], [10.27, 7.81, 4.55], [1.9, 4.57, 5.94], [8.15, 5.12, 9.68], [0.24, 6.67, 7.0], [2.53, 4.22, 10.16], [1.08, 7.45, 2.5], [8.09, 0.37, 4.25], [6.27, 7.09, 10.93], [5.23, 5.08, 9.17], [6.6, 9.29, 9.56], [3.36, 5.59, 3.84]]}}, "density": {"method": "The volume that VASP's r²SCAN gave after the learned potential's quench.", "known_error": "Against 31 measured amorphous metals it was 3% high on average, and its root-mean-square error in a change was 9%.", "g_per_cm3": 10.8}, "resistivity": {"method": "Calculated by the Kubo–Greenwood formula, in r²SCAN without spin, by our plane-wave PAW DFT code, at 500 eV on a shifted 3×3×3 mesh. The formula's delta function is broadened to a half-width of 0.1 eV at 1/e of its height. The conductivity is averaged over the axes. The structure is VASP's relaxed one, with no thermal motion, so the temperature enters only by the Fermi function. Spin–orbit coupling, localisation beyond the cell, and a real sample's impurities, voids and surfaces are left out.", "known_error": "Our check covered only alloys that are at least half metal, which this isn't. One paper's six films of Ta, W or Mo, with over half Si and N, came out at 0.4 to 1.1 of their measured values.", "cautions": ["Some of these results are doubtful; see the notes after them."], "at_300_k_microohm_cm": 308.0, "at_other_broadenings_microohm_cm": {"0.05 eV": 371.0, "0.2 eV": 273.0, "0.4 eV": 228.0}, "notes_on_the_results": {"cautions": ["In this cell, the program found no broadening at which the conductivity is level at 300 K.", "Halving or doubling the broadening changes it by over a fifth, so it isn't converged."]}}, "density_of_states": {"method": "Our sums over the same levels, in r²SCAN without spin, by our plane-wave PAW DFT code, each broadened by exp(−x²/s²) with s = 0.15 eV, and counting both spins.", "known_error": "It wasn't checked against measurements. A measured Sommerfeld coefficient is larger than the bare one, by the electrons' coupling to vibrations and spins.", "at_the_fermi_level_per_ev_and_atom": 0.38}, "run_times": ["r²SCAN ground state and Kubo–Greenwood sums in our DFT code (100 atoms): 115 s on 16 vCPUs (AMD EPYC)."]}